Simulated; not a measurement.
{"case": "Al in place of Si at the interface of MoSi₂(001) on Si(110)", "method": "The results below are calculated by density functional theory, and not measured. Each follows the name of its functional. The learned potential PET-MAD relaxed 236 starting structures. From its lowest and displacements of the best, r²SCAN in our DFT code (PAW, 500 eV, Gaussian smearing of 0.1 eV) relaxed 25 to 0.02 eV/Å on a shifted 3×3 k-mesh, and gave the listed sites' values on 6×5. The slab has a dipole correction. Its two ends are held, at the distance that PET-MAD's relaxation or else the clean cell gave, unless r²SCAN's stress across it was over 0.3 GPa and so reset that. HSE06, also in our DFT code, ran on the whole cell at r²SCAN's structures. Its value is its difference from r²SCAN on 4×3, added to r²SCAN's. Taking that on 3×3 instead moves the energies and shifts that are given by up to 0.02 eV. For 4 of HSE06's sites our DFT code warned that a state with a gap or unpaired electrons might lie lower, which wasn't pursued. Band edges are the bulk crystal's in the same functional, placed in the cell by the potential at its atoms. For the lower density, only each region's lowest site, and any undistorted rival of a distorted one, were relaxed again by r²SCAN in a wider cell, with spin where they had it and values on 3×3. The meshes leave a change of under about 0.03 eV between the densities unresolved. A site has spin only where a moment is given. Nothing has spin–orbit coupling.", "check_against_measurements": "This method failed its check against measurements: r²SCAN missed 14 segregation and partition energies at silicides and germanides by 0.46 eV (root mean square), against 0.28 eV for guessing zero, though nearly all of those rest on one study each and about half weren't at equilibrium. Its shifts at the lowest site missed 22 measured changes in the effective barrier, mostly at unknown densities of dopant, by 0.26 eV, against 0.29 eV for guessing no change, and had the right sign for only 11 of the 15 that were 0.1 eV or more. No measurement tested the segregation energy from the semiconductor's interior, which site is lowest, the barriers themselves, or any value in HSE06 or at the lower density.", "numerical_checks": "In 24 cases at contacts, r²SCAN single points in VASP came within 0.08 eV of our DFT code's for one segregation energy each and any shift, and a finer k-mesh moved those by up to 0.04 eV. A longer search found no lower site for that energy but for a form of Se in Si that only a dense sheet can take. A slab thinner by a fifth moved four dopants' energies at one contact by up to 0.07 eV from the semiconductor's interior and 0.13 eV from the metal's.", "limits": "This is one ordered interface at 0 K, with one dopant atom in each cell. It has no steps, dislocations, vacancies, clusters or second phases, which can dominate a real sample, and nothing tests whether so much of the dopant would dissolve.", "interface": "Calculated figures here are r²SCAN's, unless another method is named. MoSi₂ (C11b, space group I4/mmm, with a = 3.20 and c = 7.82 Å before straining) is laid with its (001) face on Si(110), and its [0 1 0] direction along the semiconductor's [1 −1 1]. The semiconductor has r²SCAN's own lattice, and the contact is strained to fit it, by −1.8% along that direction and +4.1% across it. That leaves it under a mean tension of 3.4 GPa, which a relaxed film lacks. That stress lowers a dopant's energy inside the contact by about 0.11 eV for each 5 Å³ that it adds, and does the opposite for one that shrinks the crystal. This orientation was picked because it fits a small cell, and needn't be the one in which a real film grows. The Si ends in a plane of 4 Si (a whole one has 6). The next plane has 3 Si, and the one over it 6 Mo. The bonds from the semiconductor to the contact, up to 1.2 times the sum of the covalent radii, are 12 Si–Mo of 2.51 to 2.69 Å and 6 Si–Si of 2.34 to 2.65 Å. The slab has 29 Å of the semiconductor under 16 Å of the contact. The contact's far face is held on the strained crystal's sites, and is bare. Hydrogen closes every bond of the semiconductor's far face. The learned potential PET-MAD searched over where each crystal ends and how the two lie, with single atoms of Mo and Si added or removed, and r²SCAN relaxed 5 of its lowest structures. The lowest of those was taken. Short anneals with that potential then found no lower arrangement of the same atoms. The search may have missed a lower structure, and kept only abrupt ones, so any mixing or further reaction of the two crystals is left out. The structure wasn't compared with a measured one.", "definitions": "The segregation energy is that of the cell with Al on the lowest site found at the interface, less that with it on the lowest found in one side's interior, both in place of Si. It is negative where the dopant prefers the interface, which reaches from about 3.3 Å under the boundary to 3.4 Å over it. The boundary is the height at which Si, below, meets MoSi₂. The energies in sites count from that lowest site at the interface. Every cell is neutral and has one dopant, so in an interior too the dopants form a sheet. Its carriers can pass to the other side, 1 to 2 nm away, so that reference isn't a bulk crystal's at a set Fermi level. The shift is the doped cell's barrier for electrons less the clean cell's, from the electrostatic potential at the deep atoms of each side, so that it includes any band bending in the first 1 to 2 nm. The barrier for holes changes by as much the other way. A barrier lies between the Fermi level and a band edge of bulk Si, and is negative where the Fermi level is in that band. Al was also tried in place of Mo or as an interstitial, with DFT only where the potential put that near the lowest. Sites that replace different atoms are compared at the chemical potentials that the crystals Si and MoSi₂ set.", "warnings": ["In r²SCAN the fit leaves MoSi₂ under a mean tension of 3.4 GPa, which can move a misfitting dopant's energy there by tenths of an eV from a relaxed film's.", "Some of these results are doubtful; see the notes after them."], "dopant_density_in_1e14_per_cm2": 1.59, "segregation_energy_eV": {"from the interior of Si": {"r2SCAN": -1.47, "HSE06": -1.67}, "from the interior of MoSi₂": {"r2SCAN": -0.5, "HSE06": -0.63}}, "electron_barrier_shift_eV": {"r2SCAN": -0.05, "HSE06": -0.02}, "lowest_site_at_the_interface": {"relaxed_in": "r2SCAN", "place": "the first atomic layer of MoSi₂", "sort": "in place of Si", "height_over_the_boundary_A": 0.2, "neighbours": "3 Si at 2.34 to 2.54 Å and 4 Mo at 2.64 to 2.66 Å", "replaces_atom": 81}, "partition_energy_eV": {"inside MoSi₂ less inside Si": {"r2SCAN": -0.97, "HSE06": -1.04}}, "barriers_eV": {"r2SCAN": {"clean": {"for electrons": 0.54, "for holes": 0.24}, "doped": {"for electrons": 0.49, "for holes": 0.29}}, "HSE06": {"clean": {"for electrons": 0.7, "for holes": 0.45}, "doped": {"for electrons": 0.68, "for holes": 0.47}}}, "at_a_lower_density_in_r2SCAN": {"dopant_density_in_1e14_per_cm2": 0.8, "segregation_energy_eV": {"from the interior of Si": -1.51, "from the interior of MoSi₂": -0.49}, "electron_barrier_shift_eV": -0.05, "neighbours_at_the_interface": "3 Si at 2.38 to 2.56 Å and 4 Mo at 2.66 to 2.68 Å"}, "sites": [{"relaxed_in": "r2SCAN", "place": "the interior of Si", "sort": "in place of Si", "height_over_the_boundary_A": -15.7, "neighbours": "4 Si at 2.42 to 2.45 Å", "replaces_atom": 56, "counts_as_the_interface": false, "energy_eV": {"r2SCAN": 1.47, "HSE06": 1.67}, "raises_the_upper_ends_levels_against_the_lowers_by_eV": {"r2SCAN": -0.33}}, {"relaxed_in": "r2SCAN", "place": "the fifth atomic layer of Si", "sort": "in place of Si", "height_over_the_boundary_A": -8.0, "neighbours": "4 Si at 2.43 to 2.44 Å", "replaces_atom": 84, "counts_as_the_interface": false, "energy_eV": {"r2SCAN": 1.36}, "raises_the_upper_ends_levels_against_the_lowers_by_eV": {"r2SCAN": -0.27}}, {"relaxed_in": "r2SCAN", "place": "the second atomic layer of Si", "sort": "in place of Si", "height_over_the_boundary_A": -2.4, "neighbours": "5 Si at 2.43 to 2.91 Å", "replaces_atom": 79, "counts_as_the_interface": true, "energy_eV": {"r2SCAN": 0.95, "HSE06": 1.02}, "electron_barrier_shift_eV": {"r2SCAN": 0.18, "HSE06": 0.26}}, {"relaxed_in": "r2SCAN", "place": "the first atomic layer of Si", "sort": "in place of Si", "height_over_the_boundary_A": -0.1, "neighbours": "2 Si at 2.49 to 2.74 Å and 4 Mo at 2.75 to 2.82 Å", "replaces_atom": 101, "counts_as_the_interface": true, "energy_eV": {"r2SCAN": 0.19}, "electron_barrier_shift_eV": {"r2SCAN": 0.08}}, {"relaxed_in": "r2SCAN", "place": "the first atomic layer of MoSi₂", "sort": "in place of Si", "height_over_the_boundary_A": 0.0, "neighbours": "2 Si at 2.41 to 2.69 Å and 4 Mo at 2.62 to 2.93 Å", "replaces_atom": 91, "counts_as_the_interface": true, "energy_eV": {"r2SCAN": 0.53}, "electron_barrier_shift_eV": {"r2SCAN": 0.11}}, {"relaxed_in": "r2SCAN", "place": "the first atomic layer of MoSi₂", "sort": "in place of Si", "height_over_the_boundary_A": 0.2, "neighbours": "3 Si at 2.34 to 2.54 Å and 4 Mo at 2.64 to 2.66 Å", "replaces_atom": 81, "counts_as_the_interface": true, "energy_eV": {"r2SCAN": 0.0, "HSE06": 0.0}, "electron_barrier_shift_eV": {"r2SCAN": -0.05, "HSE06": -0.02}}, {"relaxed_in": "r2SCAN", "place": "the third atomic layer of MoSi₂", "sort": "in place of Si", "height_over_the_boundary_A": 2.8, "neighbours": "5 Si at 2.43 to 2.61 Å and 5 Mo at 2.57 to 2.71 Å", "replaces_atom": 119, "counts_as_the_interface": true, "energy_eV": {"r2SCAN": 0.5}, "electron_barrier_shift_eV": {"r2SCAN": 0.01}}, {"relaxed_in": "r2SCAN", "place": "the interior of MoSi₂", "sort": "in place of Si", "height_over_the_boundary_A": 7.9, "neighbours": "5 Si at 2.59 to 2.64 Å and 5 Mo at 2.65 to 2.69 Å", "replaces_atom": 162, "counts_as_the_interface": false, "energy_eV": {"r2SCAN": 0.5, "HSE06": 0.63}}], "change_in_an_electrons_potential_energy": {"about": "In r²SCAN, with the dopant on that lowest site: the median over the other atoms in slices of 4 Å, against the deep atoms of Si.", "height_over_the_boundary_A": [-29, -26, -22, -19, -15, -10, -6, -2, 2, 6, 11, 14], "eV": [0.0, 0.0, 0.0, 0.0, 0.0, 0.0, 0.0, 0.05, 0.12, 0.07, 0.06, 0.05]}, "structures": {"about": "Cartesian positions in Å, both relaxed in r²SCAN. The doped one has the lowest site at the interface, and began from PET-MAD's relaxed structure. Atoms count from 1.", "cell": [[3.8496, 5.4442, 0.0], [-7.6993, 5.4442, 0.0], [0.0, 0.0, 59.1566]], "boundary_z": 36.88, "held_atoms": [1, 2, 3, 4, 13, 14, 15, 16, 25, 26, 27, 28, 37, 38, 39, 40, 41, 42, 139, 140, 146, 147, 153, 154, 160, 161, 167, 168, 174, 175], "clean": ["Si -1.929 8.173 7.717", "Si -3.854 4.068 7.717", "Si -3.854 5.441 9.626", "Si -1.930 6.800 9.626", "Si -1.930 8.162 11.548", "Si -3.855 4.079 11.548", "Si -3.855 5.440 13.472", "Si -1.930 6.802 13.472", "Si -1.931 8.162 15.397", "Si -3.856 4.079 15.397", "Si -3.856 5.440 17.321", "Si -1.931 6.801 17.321", "Si 1.920 2.729 7.718", "Si -3.854 9.513 7.718", "Si 3.845 5.441 9.627", "Si -5.779 6.801 9.627", "Si 1.920 2.718 11.550", "Si -3.855 9.524 11.550", "Si 3.844 5.440 13.474", "Si -5.780 6.802 13.475", "Si 1.919 2.718 15.400", "Si -3.855 9.524 15.400", "Si 3.843 5.440 17.326", "Si -5.781 6.802 17.327", "Si -1.929 2.729 7.718", "Si -0.005 4.069 7.718", "Si -0.005 5.441 9.627", "Si 1.920 6.801 9.627", "Si -1.930 2.718 11.550", "Si -0.005 4.079 11.550", "Si -0.006 5.440 13.475", "Si 1.919 6.802 13.474", "Si -1.931 2.718 15.400", "Si -0.006 4.079 15.400", "Si -0.007 5.439 17.327", "Si 1.918 6.801 17.326", "H -1.929 7.306 6.500", "H -3.854 4.936 6.500", "H -5.779 7.306 6.501", "H -3.854 10.380 6.501", "H -1.928 1.861 6.502", "H -0.005 4.937 6.502", "Si -1.932 8.162 19.245", "Si -3.857 4.079 19.245", "Si -3.857 5.440 21.168", "Si -1.932 6.801 21.168", "Si -1.932 8.162 23.090", "Si -3.858 4.078 23.090", "Si -3.858 5.441 25.010", "Si -1.933 6.800 25.010", "Si -1.932 8.163 26.928", "Si -3.859 4.078 26.928", "Si 1.918 2.718 19.253", "Si -3.856 9.524 19.252", "Si 3.843 5.441 21.178", "Si -5.781 6.803 21.180", "Si 1.918 2.720 23.109", "Si -3.856 9.526 23.105", "Si 3.845 5.444 25.032", "Si -5.779 6.807 25.038", "Si 1.922 2.727 26.969", "Si -3.851 9.534 26.961", "Si -1.932 2.717 19.252", "Si -0.007 4.079 19.253", "Si -0.008 5.438 21.181", "Si 1.917 6.800 21.178", "Si -1.934 2.715 23.105", "Si -0.009 4.077 23.109", "Si -0.011 5.434 25.038", "Si 1.914 6.797 25.032", "Si -1.941 2.706 26.961", "Si -0.015 4.069 26.969", "Si -3.862 5.448 28.839", "Si -1.931 6.793 28.839", "Si -1.930 8.166 30.740", "Si -3.863 4.074 30.740", "Si -3.856 5.453 32.639", "Si -1.938 6.787 32.639", "Si -1.979 8.250 34.465", "Si -3.817 3.989 34.465", "Si -0.974 8.842 37.241", "Si -2.158 7.004 36.428", "Si 0.004 0.014 28.887", "Si -5.772 6.827 28.908", "Si 1.944 2.757 30.845", "Si -3.827 9.559 30.819", "Si 0.040 0.091 32.716", "Si -5.726 6.874 32.796", "Si 2.008 2.859 34.716", "Si -3.801 9.745 34.688", "Si -5.414 7.836 37.021", "Si -0.020 5.413 28.908", "Si 1.903 6.782 28.887", "Si -1.967 2.681 30.819", "Si -0.039 4.039 30.845", "Si -0.069 5.366 32.796", "Si 1.865 6.705 32.716", "Si -1.995 2.494 34.688", "Si -0.105 3.936 34.716", "Si -0.383 4.403 37.021", "Si -2.190 1.627 36.955", "Mo -5.230 5.653 38.334", "Si -5.141 5.675 40.923", "Si -2.899 6.119 39.509", "Mo -3.545 10.658 42.209", "Si -5.149 5.666 43.488", "Mo -2.556 3.829 38.359", "Si -2.568 3.867 40.921", "Si -0.334 4.302 39.590", "Mo -0.974 8.842 42.215", "Si -2.575 3.848 43.487", "Mo -0.003 2.035 38.322", "Si -0.007 2.038 40.911", "Si -5.464 7.937 39.590", "Mo 1.596 7.025 42.209", "Si -0.013 2.033 43.492", "Mo -3.242 8.410 38.359", "Si -3.230 8.372 40.921", "Si -0.974 8.842 39.658", "Mo -5.474 7.936 42.212", "Si -3.223 8.391 43.487", "Mo -0.568 6.586 38.334", "Si -0.657 6.564 40.923", "Si -2.225 1.585 39.587", "Mo -2.899 6.119 42.192", "Si -0.650 6.572 43.488", "Mo 1.905 4.759 38.322", "Si 1.908 4.757 40.911", "Si -3.573 10.654 39.587", "Mo -0.325 4.303 42.212", "Si 1.914 4.761 43.492", "Si -3.639 5.235 36.429", "Si -3.608 10.611 36.955", "Si -3.542 10.656 44.826", "Mo 1.913 4.758 46.110", "Si 1.913 4.757 48.728", "Si -3.541 10.656 47.395", "Mo -0.332 4.304 50.020", "Si -0.333 4.304 52.657", "Si 1.913 4.757 51.324", "Si -0.974 8.841 44.827", "Mo -3.220 8.387 46.106", "Si -3.220 8.387 48.728", "Si -0.974 8.841 47.394", "Mo -5.466 7.933 50.020", "Si -5.466 7.933 52.657", "Si -3.220 8.387 51.324", "Si 1.593 7.026 44.826", "Mo -0.654 6.573 46.106", "Si -0.654 6.573 48.728", "Si 1.592 7.026 47.395", "Mo -2.899 6.119 50.019", "Si -2.899 6.118 52.657", "Si -0.653 6.572 51.324", "Si -5.467 7.934 44.827", "Mo -0.012 2.036 46.110", "Si -0.012 2.036 48.728", "Si -5.465 7.934 47.395", "Mo 1.592 7.025 50.021", "Si 1.592 7.026 52.657", "Si -0.012 2.035 51.324", "Si -2.899 6.119 44.822", "Mo -5.144 5.665 46.106", "Si -5.145 5.665 48.728", "Si -2.899 6.119 47.393", "Mo -3.541 10.656 50.021", "Si -3.541 10.655 52.657", "Si -5.145 5.665 51.324", "Si -0.331 4.304 44.827", "Mo -2.578 3.851 46.106", "Si -2.578 3.850 48.728", "Si -0.333 4.304 47.395", "Mo -0.974 8.841 50.018", "Si -0.974 8.841 52.657", "Si -2.578 3.850 51.324"], "doped": ["Si -1.929 8.173 7.745", "Si -3.854 4.068 7.745", "Si -3.854 5.441 9.654", "Si -1.930 6.800 9.654", "Si -1.930 8.162 11.575", "Si -3.855 4.079 11.575", "Si -3.856 5.440 13.498", "Si -1.930 6.801 13.498", "Si -1.931 8.162 15.421", "Si -3.856 4.079 15.421", "Si -3.856 5.440 17.345", "Si -1.931 6.801 17.345", "Si 1.920 2.729 7.746", "Si -3.854 9.513 7.746", "Si 3.845 5.441 9.655", "Si -5.779 6.801 9.655", "Si 1.920 2.718 11.577", "Si -3.855 9.523 11.577", "Si 3.844 5.440 13.500", "Si -5.780 6.801 13.500", "Si 1.919 2.718 15.424", "Si -3.856 9.523 15.424", "Si 3.843 5.440 17.348", "Si -5.781 6.801 17.349", "Si -1.929 2.729 7.747", "Si -0.005 4.069 7.747", "Si -0.005 5.441 9.656", "Si 1.920 6.801 9.655", "Si -1.930 2.718 11.577", "Si -0.005 4.079 11.578", "Si -0.006 5.440 13.500", "Si 1.919 6.801 13.500", "Si -1.931 2.717 15.424", "Si -0.006 4.079 15.425", "Si -0.007 5.439 17.349", "Si 1.918 6.801 17.348", "H -1.929 7.306 6.528", "H -3.854 4.936 6.529", "H -5.779 7.306 6.530", "H -3.854 10.380 6.530", "H -1.928 1.861 6.530", "H -0.005 4.937 6.530", "Si -1.932 8.162 19.267", "Si -3.857 4.079 19.268", "Si -3.857 5.440 21.190", "Si -1.932 6.800 21.190", "Si -1.933 8.162 23.111", "Si -3.858 4.078 23.111", "Si -3.858 5.441 25.031", "Si -1.933 6.799 25.031", "Si -1.933 8.163 26.948", "Si -3.859 4.077 26.948", "Si 1.918 2.718 19.274", "Si -3.856 9.523 19.273", "Si 3.843 5.440 21.197", "Si -5.781 6.802 21.200", "Si 1.918 2.720 23.126", "Si -3.856 9.525 23.122", "Si 3.844 5.444 25.047", "Si -5.780 6.807 25.054", "Si 1.922 2.727 26.982", "Si -3.851 9.534 26.975", "Si -1.932 2.717 19.273", "Si -0.007 4.078 19.274", "Si -0.008 5.438 21.200", "Si 1.917 6.800 21.197", "Si -1.935 2.715 23.122", "Si -0.009 4.076 23.126", "Si -0.012 5.433 25.054", "Si 1.913 6.796 25.047", "Si -1.941 2.706 26.975", "Si -0.015 4.069 26.982", "Si -3.861 5.447 28.861", "Si -1.931 6.793 28.860", "Si -1.933 8.164 30.766", "Si -3.860 4.077 30.767", "Si -3.867 5.461 32.663", "Si -1.926 6.779 32.662", "Si -1.989 8.244 34.493", "Si -3.806 3.997 34.495", "Al -0.973 8.841 37.086", "Si -2.124 6.915 36.425", "Si 0.005 0.014 28.898", "Si -5.772 6.826 28.919", "Si 1.944 2.757 30.852", "Si -3.828 9.559 30.828", "Si 0.038 0.089 32.721", "Si -5.735 6.880 32.804", "Si 2.006 2.860 34.719", "Si -3.807 9.744 34.689", "Si -5.421 7.849 37.023", "Si -0.021 5.414 28.919", "Si 1.902 6.782 28.899", "Si -1.966 2.681 30.829", "Si -0.038 4.038 30.852", "Si -0.059 5.359 32.804", "Si 1.867 6.706 32.721", "Si -1.990 2.494 34.690", "Si -0.103 3.934 34.719", "Si -0.374 4.391 37.023", "Si -2.233 1.674 36.964", "Mo -5.227 5.680 38.348", "Si -5.139 5.669 40.927", "Si -2.898 6.118 39.530", "Mo -3.545 10.658 42.213", "Si -5.148 5.666 43.489", "Mo -2.534 3.851 38.369", "Si -2.572 3.865 40.922", "Si -0.333 4.297 39.596", "Mo -0.974 8.841 42.211", "Si -2.574 3.847 43.488", "Mo -0.008 2.023 38.319", "Si -0.007 2.033 40.910", "Si -5.462 7.941 39.597", "Mo 1.597 7.023 42.212", "Si -0.013 2.032 43.493", "Mo -3.261 8.385 38.369", "Si -3.225 8.372 40.922", "Si -0.973 8.840 39.622", "Mo -5.475 7.936 42.214", "Si -3.223 8.390 43.488", "Mo -0.571 6.557 38.348", "Si -0.657 6.567 40.927", "Si -2.234 1.598 39.588", "Mo -2.898 6.118 42.204", "Si -0.649 6.571 43.489", "Mo 1.911 4.769 38.318", "Si 1.909 4.760 40.910", "Si -3.564 10.637 39.588", "Mo -0.322 4.301 42.214", "Si 1.915 4.760 43.493", "Si -3.670 5.325 36.429", "Si -3.562 10.559 36.964", "Si -3.541 10.656 44.827", "Mo 1.913 4.757 46.112", "Si 1.913 4.757 48.729", "Si -3.540 10.655 47.396", "Mo -0.332 4.304 50.020", "Si -0.333 4.304 52.657", "Si 1.913 4.757 51.324", "Si -0.974 8.840 44.827", "Mo -3.220 8.386 46.108", "Si -3.220 8.387 48.729", "Si -0.974 8.840 47.395", "Mo -5.466 7.933 50.020", "Si -5.466 7.933 52.657", "Si -3.220 8.387 51.324", "Si 1.594 7.025 44.827", "Mo -0.653 6.572 46.108", "Si -0.653 6.572 48.729", "Si 1.593 7.025 47.396", "Mo -2.899 6.118 50.019", "Si -2.899 6.118 52.657", "Si -0.653 6.572 51.324", "Si -5.467 7.934 44.828", "Mo -0.011 2.035 46.112", "Si -0.012 2.035 48.729", "Si -5.465 7.933 47.396", "Mo 1.592 7.025 50.021", "Si 1.592 7.026 52.657", "Si -0.012 2.035 51.324", "Si -2.899 6.118 44.824", "Mo -5.144 5.664 46.108", "Si -5.144 5.665 48.729", "Si -2.899 6.118 47.394", "Mo -3.541 10.656 50.021", "Si -3.541 10.655 52.657", "Si -5.145 5.665 51.324", "Si -0.331 4.303 44.828", "Mo -2.578 3.850 46.108", "Si -2.578 3.850 48.729", "Si -0.332 4.304 47.396", "Mo -0.974 8.841 50.019", "Si -0.974 8.841 52.657", "Si -2.578 3.850 51.324"]}, "notes_on_the_results": {"warnings": ["In r²SCAN a site about halfway to the interior of Si differs from the like site there by −0.11 eV, so that reference depends on its depth or its neighbours."]}, "run_times": ["r²SCAN relaxation in our DFT code, 30 runs (175 to 350 atoms): 184 to 585 s each on 16 vCPUs (AMD EPYC).", "search of the dopant's sites with the learned potential PET-MAD (175 atoms): 554 s on 16 vCPUs (AMD EPYC).", "r²SCAN single point in our DFT code, 23 runs (2 to 175 atoms): 3 to 571 s each on 16 vCPUs (AMD EPYC).", "HSE06 single point in our DFT code, 10 runs (175 atoms): 222 to 478 s each on 32 vCPUs (AMD EPYC).", "r²SCAN single point in our DFT code, 4 runs (350 atoms): 245 to 763 s each on 32 vCPUs (AMD EPYC, Intel Xeon).", "r²SCAN band edges of a bulk crystal in our DFT code, 2 runs (2 atoms): 5 s each on 16 vCPUs (AMD EPYC).", "HSE06 band edges of a bulk crystal in our DFT code (2 atoms): 7 s on 16 vCPUs (AMD EPYC)."]}